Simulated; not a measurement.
{"formula": "Hg2GeSiP4", "space_group": "I-4", "property": "band gap", "method": {"name": "HSE06, without phonons or spin–orbit coupling, but for the values that name the coupling", "program": "dft", "known_error": "In our tests on 150 semiconductors to which it gave 1 to 4 eV, HSE06 missed the measured gap by 0.3 eV on average, and was up to about 1 eV too narrow in ionic ones."}, "notes": ["The change that spin–orbit coupling makes to the gap is from HSE06 made self-consistent with it."], "values": {"band_gap_eV": 1.42, "gap_type": "direct", "valence_top_at": "Γ", "conduction_bottom_at": "Γ", "least_direct_gap_eV": 1.42, "band_gap_with_spin_orbit_eV": 1.41, "least_direct_gap_with_spin_orbit_eV": 1.41}, "structure": {"cell": {"a": 5.691, "c": 10.749}, "sites": [["Hg", "2a", 0, 0, 0], ["Hg", "2c", 0, 0.5, 0.25], ["Ge", "2b", 0, 0, 0.5], ["Si", "2d", 0, 0.5, 0.75], ["P", "8g", 0.2124, 0.2562, 0.628]], "relaxed_in": "r²SCAN", "starting_structure": "a calculated one from the Open Quantum Materials Database"}, "ground_state": {"method": "r²SCAN", "program": "dft", "energy_above_hull_meV_per_atom": 4, "band_gap_eV": 0.99, "band_gap_with_spin_orbit_eV": 0.98, "magnetic_order": "none"}, "run_times": {"this_property": ["HSE06 single point with band energies (8 atoms, 5×5×5 k-mesh, bands at 2 k-points): 54 s on 16 vCPUs (AMD EPYC).", "HSE06 single point (8 atoms, 3×3×3 k-mesh): 12 s on 16 vCPUs (AMD EPYC).", "HSE06+SOC single point (8 atoms, 3×3×3 k-mesh): 65 s on 16 vCPUs (Intel Xeon).", "Together these used 35 vCPU-minutes."]}}